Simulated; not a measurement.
{"formula": "CaTa2O(P4O13)(P2O7)", "space_group": "C2/m", "property": "point defect", "of": {"defect": "La on Ca's site"}, "method": {"name": "HSE06 supercell at one k-point, with the atoms held where r²SCAN left them after a search in PBEsol, and corrected for its size", "program": "VASP 6.6.1, with our DFT code for the band gap and the permittivities, and pydefect 0.10.1 for the correction"}, "notes": ["Charges from +1 to −1 were calculated, in a supercell of 120 atoms whose images lie 10.6 Å apart. There, at one mean-value k-point, away from Γ, VASP relaxed ten defect structures with PBEsol, and then, with r²SCAN, the best at each charge that the defect held. A relaxation stops, often at its first step in the second functional, once it is predicted to gain under 4 meV more in the first or 8 meV in the second, and that gain is counted. One that runs out of steps may have up to 50 meV left. The size correction (after Kumagai and Oba) uses a static permittivity of 6.7 to 7.9 by axis.", "Only the nearest neighbours are listed, so longer bonds may be left out.", "In such a compound of Ta, HSE06's gap may be too wide as well as too narrow, and the levels' depths err with it.", "The remaining notes are on the crystal's structure and ground state.", "In a wide-gap oxide of Ti, V, Nb, Ta, Mo or W, the gap in r²SCAN is typically 0 to 15% below the measured edge of absorption, by our tests."], "caution": "Some of these results are doubtful; see the notes after them.", "values": {"host_band_gap_eV": 4.82, "stable_charges": [1, 0], "further_charges_may_be_stable": true, "transition_levels": [{"charges": "+1/0", "above_valence_band_eV": null, "below_conduction_band_eV": null}]}, "structure": {"cell": {"a": 13.312, "b": 10.642, "c": 12.413, "beta": 96.08}, "sites": [["Ca", "4i", 0.2248, 0, 0.6334], ["Ta", "4g", 0, 0.2444, 0], ["Ta", "4i", 0.2867, 0, 0.3209], ["P", "4i", 0.1403, 0, 0.9088], ["P", "4i", 0.3434, 0, 0.043], ["P", "8j", 0.0597, 0.2644, 0.6027], ["P", "8j", 0.1108, 0.2399, 0.267], ["O", "4h", 0, 0.3321, 0.5], ["O", "4i", 0.1265, 0, 0.7896], ["O", "4i", 0.2595, 0, 0.9428], ["O", "4i", 0.2779, 0, 0.4601], ["O", "4i", 0.2974, 0, 0.1463], ["O", "8j", 0.0245, 0.1956, 0.3385], ["O", "8j", 0.0573, 0.2386, 0.1497], ["O", "8j", 0.0943, 0.3815, 0.9722], ["O", "8j", 0.0988, 0.1161, 0.9647], ["O", "8j", 0.1014, 0.3701, 0.6764], ["O", "8j", 0.1306, 0.1702, 0.5689], ["O", "8j", 0.1518, 0.364, 0.2991], ["O", "8j", 0.185, 0.1312, 0.2774]], "relaxed_in": "r²SCAN", "starting_structure": "a guess, made by putting other elements into another crystal's structure, and relaxing or resizing it with learned potentials"}, "ground_state": {"method": "r²SCAN", "program": "our DFT code", "energy_above_hull_meV_per_atom": 0, "magnetic_order": "none"}, "notes_on_the_results": {"notes": ["VASP then ran HSE06 on two of the defect's structures and on the perfect cell, with the atoms held. Those are the states that were stable in r²SCAN or might become so, with any other spin that lay lowest in PBEsol but that neither of the two could hold, and the hybrid hasn't tested any other charge. The valence-band top is the perfect cell's highest level, moved by r²SCAN's step from its k-point to the true top, and the gap of 4.8 eV is HSE06's by our DFT code. These values leave out spin–orbit coupling, which narrows the ground state's gap by 0.04 eV.", "As the Fermi level rises through the gap, the defect's charge goes from +1 to 0. (+1/0) isn't settled: at a charge of 0, the study in r²SCAN, with self-interaction taken out, traps its electron, and the hybrid binds it less than that study does, and by under 0.6 eV if at all, on a structure from that study. It isn't known whether the defect can turn negative.", "Counting from the valence-band top, the study from r²SCAN's energies, in the same gap, has (+1/0) at 3.85 eV. That study's energy at a charge of 0 isn't plain r²SCAN's, whose self-interaction tends to spread a carrier. The trapped electron's energy is taken from its orbital, as calculated in the same structure without that carrier.", "At a charge of +1, it has 6 O at 2.35 to 2.50 Å, where Ca had 6 O at 2.28 to 2.45 Å.", "With self-interaction taken out, the study in r²SCAN traps an electron 0.96 eV from the conduction-band bottom, at a charge of 0. Methods can differ by half an eV or more on such a carrier, even on one structure.", "Where La has a partly filled d or f shell, its levels are less sure, since its structures and spins come from semilocal functionals, and a hybrid too can misplace such a shell. At a charge of −1 the extra electrons spread widely from each of the search's usual starting structures that settled in PBEsol, whose conduction band lies too low. So four distorted starting structures were relaxed again at a k-point where that band lies 0.33 eV higher. None gave a settled structure with those electrons localised in the gap. A DX centre isn't ruled out.", "These further numbers aren't settled. A state at a charge of 0 isn't counted, since a carrier is bound less than in r²SCAN with its self-interaction taken out. If it is counted, then by HSE06's own states, at +1 and 0, (+1/0) lies 0.29 eV below the conduction-band bottom. The energy of so spread an electron depends on the cell. At its one k-point, the perfect crystal's lowest empty level lies 0.08 eV above the conduction-band bottom, and the electron gains up to 0.07 eV by exchange with itself.", "No starting structure put a second electron into the first one's distortion, so a state with two may lie lower than any here, which would deepen its level or add one."], "on_the_method": {"known_error": "Twenty donors' levels were 0.13 eV from measured ones on average, but the eight deeper than 0.1 eV were 0.3 off and the worst 1.2."}}, "run_times": {"this_property": ["Our DFT code, r²SCAN single point (60 atoms, 16 k-points): 8 s on 16 vCPUs (AMD EPYC).", "Our DFT code, HSE06 single point with band energies (60 atoms, 9 k-points, bands at 1 k-point): 4.2 min on 32 vCPUs (Intel Xeon).", "Our DFT code, r²SCAN single point with band energies (60 atoms, 30 k-points, bands at 4 k-points): 17 s on 16 vCPUs (AMD EPYC).", "Our DFT code, r²SCAN DFPT Γ-point phonons, permittivity and Born charges with their ground state (60 atoms, 16 k-points, further k-points of its own for the field's response): 7.6 min on 16 vCPUs (Intel Xeon).", "pydefect, finite-size charge corrections, 14 runs: 2 to 3 s each on 4 vCPUs, summing to 31 s.", "Its runs, timed or not, include those on the perfect crystal, and the semilocal search for the defect's structures."]}}